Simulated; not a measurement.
{"formula": "YPdZn2", "space_group": "Cmcm", "property": "relaxed structure and formation energy", "method": {"name": "r²SCAN", "program": "dft", "known_error": "On alloys and other crystals with few anions or none in our tests, it missed measured formation enthalpies by 0.05 eV per atom and volumes by 1.5% on average. Its competing phases and elements may have used any of our builds. Put on one zero, their energies agreed within 0.13 meV per atom in nine of ten, but about one magnetic run in fifty ended in another state."}, "notes": ["A learned potential took the relaxation's first steps, and DFT finished it. No distortion of lower symmetry was looked for, except any that an order of spins or orbitals brings, so the crystal may be unstable against one.", "The hull is built from a list of measured and predicted phases of these elements, in the same method. Most of those were relaxed by a learned potential and then loosely by DFT, which in a few left the potential's cell as it was.", "In our tests the cohesive energies of 22 transition metals missed by 0.4 eV per atom on average, and a compound carries its elements' errors in proportion.", "The states at the Fermi level are averaged over about 0.1 eV.", "The formation energy is relative to hcp Y (ferromagnetic in r²SCAN, unlike the real metal; the moments lower that metal by about 40 meV per Y atom), fcc Pd (ferromagnetic in r²SCAN, unlike the real metal; the moments lower that metal by about 10 meV per Pd atom) and hcp Zn.", "Our list of phases has no other structure of this formula, so none was compared."], "structure": {"cell": {"a": 4.322, "b": 9.621, "c": 6.982}, "sites": [["Y", "4c", 0, 0.0784, 0.25], ["Pd", "4c", 0, 0.7877, 0.25], ["Zn", "8f", 0, 0.3682, 0.0605]], "relaxed_in": "r²SCAN", "before_relaxation": {"source": "a calculated one from the Alexandria database", "space_group": "Cmcm", "cell": {"a": 4.362, "b": 9.757, "c": 7.011}, "sites": [["Y", "4c", 0, 0.0796, 0.25], ["Pd", "4c", 0, 0.7875, 0.25], ["Zn", "8f", 0, 0.37, 0.0601]]}}, "values": {"formation_energy_eV_per_atom": -0.622, "energy_above_hull_meV_per_atom": 19, "cohesive_energy_eV_per_atom": 3.41, "band_gap_eV": 0.0, "states_at_fermi_level_per_eV_per_atom": 0.54, "unenhanced_sommerfeld_coefficient_mJ_per_K2_per_mol_of_atoms": 1.27, "density_g_per_cm3": 7.46, "volume_Å3_per_atom": 18.14, "magnetic_order": "none", "dimensions_of_bonding": 3, "is_polar": false, "nearest_neighbours_Å": {"Pd–Zn": 2.64, "Y–Pd": 2.8}, "neighbours": {"Y": "3 Pd (1 at 2.80 and 2 at 2.95 Å) and 10 Zn (2 at 3.09, 4 at 3.10 and 4 at 3.24 Å)", "Pd": "6 Zn (2 at 2.64 and 4 at 2.65 Å) and 3 Y (1 at 2.80 and 2 at 2.95 Å)", "Zn": "3 Pd (1 at 2.64 and 2 at 2.65 Å), 2 Zn at 2.65 and 2.67 Å and 5 Y (1 at 3.09, 2 at 3.10 and 2 at 3.24 Å)"}, "shortest_distances_of_other_pairs_Å": {"Y–Y": 3.8}, "lowest_mixture_of_other_formulas": [{"formula": "YPdZn", "space_group": "Pnma", "share_of_atoms": 0.375, "formation_energy_eV_per_atom": -0.771, "structure_is_from": "the Materials Project"}, {"formula": "YPd2Zn3", "space_group": "P6/mmm", "share_of_atoms": 0.375, "formation_energy_eV_per_atom": -0.668, "structure_is_by_analogy": true}, {"formula": "YZn3", "space_group": "Pnma", "share_of_atoms": 0.25, "formation_energy_eV_per_atom": -0.407, "structure_is_from": "the Materials Project"}], "energy_above_that_mixture_meV_per_atom": 19}, "notes_on_the_results": {"notes": ["The relaxed crystal is itself among the listed phases, one from Alexandria.", "No lower state came from starting with parallel or opposed spins."]}, "run_times": {"relaxation_and_ground_state": ["The learned potential PET-MAD, first guess at the structure, which DFT may not use (8 atoms): 16 s on 4 vCPUs (AMD EPYC).", "r²SCAN single point, 8 runs (8 atoms): from 8 s (300 k-points, light settings) to 20 s (600 k-points) on 4 vCPUs (AMD EPYC), summing to 1.9 min.", "r²SCAN single point, 4 runs (16 atoms, spin-polarised, light settings): from 14 s (120 k-points) to 19 s (150 k-points) on 16 vCPUs (AMD EPYC), summing to 65 s.", "r²SCAN relaxation, 2 runs (8 atoms): 10 s (300 k-points, 7 steps) and 16 s (600 k-points, 6 steps) on 16 vCPUs (AMD EPYC).", "r²SCAN single point with band energies (8 atoms, 288 k-points, bands at 262 k-points): 10 s on 16 vCPUs (AMD EPYC).", "Together these used 36 vCPU-minutes."]}}